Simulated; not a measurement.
{"formula": "GeSi3", "space_group": "P-4m2", "property": "a dopant's or impurity's charge states, levels and formation energy", "of": {"defect": "Fe on Ge's site"}, "series": ["Guests on Ge's site in GeSi3 (P-4m2)", "Fe on Ge's site in different crystals"], "results": {"r²SCAN": {"method": {"name": "r²SCAN supercell at one k-point, searched from several starting structures in PBEsol, corrected for its size, and set against HSE06's band edges, with the energies of the states that are stable or nearly so from a larger supercell of 96 atoms at four k-points", "program": "VASP 6.6.1 for the supercells and the alignment of the band edges, and our DFT code for the host's permittivities, gap in HSE06 and competing phases, with our own scripts for the search, the relaxations and the size correction", "known_error": "As it's run here, against 45 measured levels of 3d metals on a site (19 in Si or Ge), this method was 0.21 eV off on average, or 17% of the gap (101% at worst), and mostly too high, where guessing mid-gap is 24% off. Any that it didn't find in the gap (8) count as at its edge. That missed our pass mark, since it often mistook the change from one guest to another. As it's run here, 30 levels of 3d metals were 0.19 eV from measured ones on average, or 22% of their mean depth, and mostly too high. Any that it didn't find in the gap (1) count as at its edge. For impurities of all sorts it missed our pass mark in Ge, since it lacked over a fifth of the levels and it often mistook the change from one guest to another: 29 levels were 24% of the gap off on average, and mostly too high. The tests of the method as it's run here weren't blind: the calculation, and our rules for which values count, were refined after results on those cases had been seen, though nothing was fitted to them. With earlier builds and no larger supercell, a blind test passed our mark on 28 levels of Ti to Cu, nearly all in tetrahedral semiconductors, whose depths were 0.18 eV from measured ones on average (21% of the mean depth), though both in gaps of over 3.5 eV were 0.8 eV too high. Formation energies were checked only for 8 interstitial 3d metals in Si, and were 0.43 eV (16%) from measured ones on average, and mostly too low.", "formation_energies": "They are VASP's, all raised by 0.07 eV, which is our DFT code's difference from it on single points at a charge of 0, each with its own elements. That is because VASP's PAW files here are lighter."}, "values": {"host_band_gap_in_HSE06_eV": 0.92, "stable_charges": [0, -1], "further_charges_may_be_stable": true, "transition_levels": [{"charges": "0/-1", "below_conduction_band_eV": 0.23}], "formation_energy_with_fermi_level_at_valence_band_top_eV": {"0": 3.28, "-1": 3.98, "-2": 5.15}, "formation_energy_with_fermi_level_in_mid_gap_eV": 3.28, "growth_for_these_energies": {"favours_the_defect": "most", "chemical_potentials_from_elements_at_0_K_eV": {"Fe": -0.84, "Ge": 0.0}, "in_equilibrium_with": ["the phases into which the crystal would decompose, in its place", "elemental Ge", "elemental Si", "solid FeSi₂ from the Materials Project"]}, "capture_of_a_carrier": {"check_of_the_relaxation_energy": {"method": "r²SCAN in VASP, on its own structures, corrected for each cell's size", "in_the_first_supercell_at_one_k_point_eV": 0.14, "in_96_atoms_with_four_k_points_eV": 0.13}, "charge_before": -1, "captures": "hole", "relaxation_energy_eV": 0.14, "mean_phonon_energy_meV": 28, "huang_rhys_factor": 5.1, "emission_width_at_300_K_eV": 0.21}}, "bader_charges": {"method": "Bader's partition of r²SCAN's density in our DFT code, on VASP's structures and spins, in units of e. They are usually much smaller than formal charges.", "doubt": "For this defect, or for many in silicon, our DFT code warned of the partition, or left some electrons in basins without a nucleus. So all these charges may be far off.", "by_the_cell's_charge": {"0": {"guest": -0.37, "atom_that_it_replaces": -0.38, "nearest_neighbours": [{"element": "Si", "count": 4, "mean_charge": 0.23, "in_the_perfect_crystal": 0.17}]}, "−1": {"guest": -0.22, "atom_that_it_replaces": -0.38, "nearest_neighbours": [{"element": "Si", "count": 4, "mean_charge": 0.21, "in_the_perfect_crystal": 0.17}]}}}, "second_code": {"method": "Our DFT code repeated the stable states in r²SCAN as single points on VASP's structures and spins, with its own PAW files and its own energies of the elements. It then searched each for a lower electronic state, with the spin free and the atoms held. The structures, the band edges, any change in a larger supercell and any hydrogen-like estimate are taken from the first calculation, so those aren't checked.", "levels_above_valence_band": {"(0/−1)": {"difference_as_percent_of_the_gap": -2.3}}, "formation_energy_from_the_elements_in_mid_gap": {"VASP_eV": 2.37, "dft_eV": 2.44, "difference_as_percent": 2.9}, "search_by_charge": {"0": "It found no state more than 0.05 eV lower.", "−1": "It found no state more than 0.05 eV lower."}}, "g0w0": {"method": "Our DFT code ran G₀W₀ from r²SCAN, without spin–orbit coupling, on the host's own cell, with a k-mesh of 4×4×3, and on the defect's closed shells, with the supercell's 48 sites and one k-point. A closed shell's quasiparticle gives the level with the atoms held, and our own code corrects that for the cell's size, taking its charge as a point. VASP's energy of the relaxation that follows is added where an electron leaves, and subtracted where one arrives. A level that takes several electrons at once is the mean of its steps. These levels weren't converged in the cell's size or checked against measurements, and a d or f level can depend strongly on the functional from which G₀W₀ starts.", "host's_gap_eV": 1.05, "levels": {"(0/−1)": {"r²SCAN's_level_as_percent_of_HSE06's_gap": 75, "as_percent_of_its_gap": 85, "steps": [{"from_charge": 0, "to_charge": -1, "G₀W₀'s_level_with_the_atoms_held_eV": 1.02, "r²SCAN's_relaxation_energy_eV": 0.17, "change_in_a_larger_supercell_eV": 0.03}]}}}}, "HSE06": {"method": {"name": "HSE06 supercell at one k-point, with the atoms relaxed from where r²SCAN left them after a search in PBEsol, and corrected for its size, with r²SCAN's changes of energy in a larger supercell of 96 atoms at four k-points", "program": "Our DFT code, after the semilocal runs in VASP 6.6.1, with our own scripts for the search, the relaxations and the size correction", "known_error": "As it's run here, against 45 measured levels of 3d metals on a site (19 in Si or Ge), this method was 0.18 eV off on average, or 16% of the gap (101% at worst), where guessing mid-gap is 24% off. Any that it didn't find in the gap (7) count as at its edge. That missed our pass mark, since it often mistook the change from one guest to another. As it's run here, 30 levels of 3d metals were 0.18 eV from measured ones on average, or 21% of their mean depth. Any that it didn't find in the gap (5) count as at its edge. For impurities of all sorts it missed our pass mark in Ge, since it lacked over a fifth of the levels and it often mistook the change from one guest to another: 30 levels were 24% of the gap off on average, and mostly too high. The tests of the method as it's run here weren't blind: the calculation, and our rules for which values count, were refined after results on those cases had been seen, though nothing was fitted to them."}, "values": {"host_band_gap_eV": 0.91, "stable_charges": [0, -1, -2], "further_charges_may_be_stable": true, "transition_levels": [{"charges": "0/-1", "below_conduction_band_eV": 0.39}, {"charges": "-1/-2", "below_conduction_band_eV": 0.04}], "capture_of_a_carrier": {"charge_before": -1, "captures": "hole", "relaxation_energy_eV": 0.04, "mean_phonon_energy_meV": null, "huang_rhys_factor": null, "classical_barrier_to_nonradiative_capture_eV": null, "emission_width_at_300_K_eV": 0.1}}}, "DD-RSH-CAM": {"method": {"name": "DD-RSH-CAM supercell at one k-point, with the atoms relaxed from where r²SCAN left them after a search in PBEsol, and corrected for its size, with r²SCAN's changes of energy in a larger supercell of 96 atoms at four k-points", "program": "Our DFT code, after the semilocal runs in VASP 6.6.1, with our own scripts for the search, the relaxations and the size correction", "known_error": "As it's run here, against 42 measured levels of 3d metals on a site (19 in Si or Ge), this method was 0.23 eV off on average, or 19% of the gap (89% at worst), where guessing mid-gap is 24% off. Any that it didn't find in the gap (7) count as at its edge. That missed our pass mark, since it often mistook the change from one guest to another. It gave no value for 3 more. As it's run here, 27 levels of 3d metals were 0.44 eV from measured ones on average, or 51% of their mean depth. We count that as a miss. Any that it didn't find in the gap (7) count as at its edge. It gave no value for 3 more, which may be the harder ones. For impurities of all sorts it missed our pass mark in Ge, since it lacked over a fifth of the levels and it often mistook the change from one guest to another: 30 levels were 23% of the gap off on average, and mostly too high. The tests of the method as it's run here weren't blind: the calculation, and our rules for which values count, were refined after results on those cases had been seen, though nothing was fitted to them."}, "values": {"host_band_gap_eV": 0.86, "stable_charges": [0, -1, -2], "further_charges_may_be_stable": true, "transition_levels": [{"charges": "0/-1", "below_conduction_band_eV": 0.33}, {"charges": "-1/-2", "below_conduction_band_eV": 0.07}], "capture_of_a_carrier": {"charge_before": -1, "captures": "hole", "relaxation_energy_eV": 0.03, "mean_phonon_energy_meV": null, "huang_rhys_factor": null, "classical_barrier_to_nonradiative_capture_eV": null, "emission_peak_if_radiative_eV": 0.5, "emission_width_at_300_K_eV": 0.09}}}}, "formation_energy_from_the_elements_in_mid_gap": {"about": "The guest comes from its element at 0 K, and any atom that it replaces returns to its own, so no compound limits their chemical potentials. The Fermi level is in the middle of HSE06's gap, and each method has its own lowest charge there. The elements have r²SCAN's structures and magnetic orders in each method, but for weak moments and moves worth under 0.05 eV, and any change that r²SCAN found in a larger supercell is added in each, unless the notes on HSE06 say otherwise. Unless it's noted otherwise, the r²SCAN and rev-vdW-DF2 values are VASP's, shifted by our DFT code's difference from it on single points in r²SCAN. The HSE06 value comes from the same code and supercells as its levels, with no dispersion forces. The rev-vdW-DF2 value comes from single points in VASP on r²SCAN's structures and spins, at each charge within 0.5 eV of the lowest in r²SCAN. HSE06's and rev-vdW-DF2's formation energies haven't been checked against measurements. HSE06's value rests on elemental Fe, and a hybrid is poorly suited to a magnetic metal.", "r²SCAN": {"program": "VASP, shifted towards our DFT code", "charge": 0, "energy_eV": 2.44}, "HSE06": {"program": "our DFT code", "charge": 0, "energy_eV": 2.49, "by_charge_with_fermi_level_at_valence_band_top_eV": {"0": 2.49, "−1": 3.01, "−2": 3.89}}, "rev-vdW-DF2": {"program": "VASP, shifted towards our DFT code", "charge": 0, "energy_eV": 1.7}, "agreement": {"on_the_sign": "they agree", "spread_eV": 0.79, "spread_as_percent_of_the_mean_size": 36}}, "explaining_quantities": {"about": "These are for the first supercell, and the charges that came out stable, except those whose energy is only an estimate. Each functional relaxes from the last one's structure, and stops once it's predicted to gain under 8 meV more (16 in r²SCAN, after its first step), so distances may be a few hundredths of an Å off its own minimum, or still the last one's. One k-point can split bonds that should be equal, by as much as 6% for a soft centre in a narrow gap, and so a splitting of that size doesn't show a real distortion. A guest's move off its site may be false too. Orbitals are Kohn–Sham ones at the supercell's one k-point, which misses the band edges, and count from that functional's own valence-band top with no correction for the cell's charge, so they aren't transition levels. The nearest atoms needn't all be bonded.", "host_band_edges_on_r²SCAN's_structure_with_the_mean_potentials_aligned": {"r²SCAN": {"valence_band_top_eV": 0.0, "conduction_band_bottom_eV": 0.57}, "HSE06": {"valence_band_top_eV": -0.23, "conduction_band_bottom_eV": 0.69}}, "host_static_permittivity_in_r²SCAN_principal_values": [12.4, 12.4, 12.4], "r²SCAN": {"moments_and_shares": "within VASP's atomic spheres", "nearest_atoms_of_the_replaced_atom_Å": {"Si": [2.39, 2.39, 2.4, 2.4]}, "by_charge": {"0": {"nearest_atoms_Å": {"Si": [2.24, 2.24, 2.25, 2.26]}, "guest_off_its_site_Å": 0.05, "largest_move_of_a_host_atom_Å": 0.2, "the_cell's_moment_μB": 0, "highest_filled_orbital": {"eV": -0.4, "percent_on_the_guest": 15}, "lowest_empty_orbital": {"eV": 0.61, "percent_on_the_guest": 57}}, "-1": {"nearest_atoms_Å": {"Si": [2.24, 2.25, 2.25, 2.25]}, "guest_off_its_site_Å": 0.04, "largest_move_of_a_host_atom_Å": 0.23, "the_cell's_moment_μB": 1, "moment_on_the_guest_μB": 1.26, "highest_filled_orbital": {"eV": 0.15, "percent_on_the_guest": 41}, "lowest_empty_orbital": {"eV": 0.76, "percent_on_the_guest": 46}}}}, "HSE06": {"moments_and_shares": "Hirshfeld's and Voronoi's, in our DFT code", "nearest_atoms_of_the_replaced_atom_Å": {"Si": [2.39, 2.39, 2.4, 2.4]}, "by_charge": {"0": {"nearest_atoms_Å": {"Si": [2.39, 2.39, 2.42, 2.42]}, "guest_off_its_site_Å": 0.02, "largest_move_of_a_host_atom_Å": 0.11, "the_cell's_moment_μB": 4, "moment_on_the_guest_μB": 3.49, "highest_filled_orbital": {"eV": -0.16, "percent_on_the_guest": 14}, "lowest_empty_orbital": {"eV": 0.71, "percent_on_the_guest": 13}}, "-1": {"nearest_atoms_Å": {"Si": [2.38, 2.38, 2.38, 2.38]}, "guest_off_its_site_Å": 0.01, "largest_move_of_a_host_atom_Å": 0.13, "the_cell's_moment_μB": 3, "moment_on_the_guest_μB": 3.09, "highest_filled_orbital": {"eV": 0.11, "percent_on_the_guest": 16}, "lowest_empty_orbital": {"eV": 1.03, "percent_on_the_guest": 15}}, "-2": {"nearest_atoms_Å": {"Si": [2.36, 2.36, 2.37, 2.37]}, "guest_off_its_site_Å": 0.02, "largest_move_of_a_host_atom_Å": 0.06, "the_cell's_moment_μB": 4, "moment_on_the_guest_μB": 3.32, "highest_filled_orbital": {"eV": 0.51, "percent_on_the_guest": 14}, "lowest_empty_orbital": {"eV": 1.51, "percent_on_the_guest": 8}}}}, "DD-RSH-CAM": {"moments_and_shares": "Hirshfeld's and Voronoi's, in our DFT code", "nearest_atoms_of_the_replaced_atom_Å": {"Si": [2.39, 2.39, 2.4, 2.4]}, "by_charge": {"0": {"nearest_atoms_Å": {"Si": [2.43, 2.44, 2.47, 2.47]}, "guest_off_its_site_Å": 0.01, "largest_move_of_a_host_atom_Å": 0.14, "the_cell's_moment_μB": 4, "moment_on_the_guest_μB": 3.97, "highest_filled_orbital": {"eV": -0.19, "percent_on_the_guest": 13}, "lowest_empty_orbital": {"eV": 0.63, "percent_on_the_guest": 10}}, "-1": {"nearest_atoms_Å": {"Si": [2.43, 2.43, 2.46, 2.46]}, "guest_off_its_site_Å": 0.02, "largest_move_of_a_host_atom_Å": 0.13, "the_cell's_moment_μB": 3, "moment_on_the_guest_μB": 3.56, "highest_filled_orbital": {"eV": 0.05, "percent_on_the_guest": 13}, "lowest_empty_orbital": {"eV": 0.92, "percent_on_the_guest": 11}}, "-2": {"nearest_atoms_Å": {"Si": [2.42, 2.42, 2.42, 2.43]}, "guest_off_its_site_Å": 0.01, "largest_move_of_a_host_atom_Å": 0.07, "the_cell's_moment_μB": 4, "moment_on_the_guest_μB": 3.7, "highest_filled_orbital": {"eV": 0.44, "percent_on_the_guest": 11}, "lowest_empty_orbital": {"eV": 1.47, "percent_on_the_guest": 3}}}}}, "structure": {"host": {"relaxed_in": "r²SCAN", "relaxed_by": "our DFT code", "cell": {"a": 3.886, "c": 5.493}, "sites": [["Ge", "1a", 0, 0, 0], ["Si", "1c", 0.5, 0.5, 0.5], ["Si", "2g", 0, 0.5, 0.2549]], "starting_structure": "an ordered model of a disordered alloy, made by putting other elements into a structure from the Materials Project or the Crystallography Open Database and relaxing it with the learned potential PET-OMat"}, "defect_in_r²SCAN": {"supercell_vectors_Å": [[-3.886, -7.771, -5.493], [3.886, -7.771, 5.493], [-7.771, 3.886, 5.493]], "the_16_nearest_atoms_from_the_guest_by_charge_Å": {"0": [["Si", -1.79, 0.0, -1.35], ["Si", 1.78, 0.0, -1.36], ["Si", -0.01, 1.85, 1.28], ["Si", -0.01, -1.86, 1.28], ["Si", 1.92, 1.92, 2.67], ["Si", 1.92, -1.94, 2.67], ["Ge", 3.83, -0.01, -0.05], ["Si", -1.94, 1.93, 2.69], ["Si", -1.94, -1.94, 2.68], ["Ge", -3.84, 0.0, -0.04], ["Ge", 0.01, 3.87, -0.06], ["Ge", -0.02, -3.88, -0.07], ["Si", 1.92, 1.93, -2.77], ["Si", 1.91, -1.93, -2.78], ["Si", -1.92, 1.93, -2.77], ["Si", -1.92, -1.94, -2.77]], "-1": [["Si", -1.75, -0.01, -1.4], ["Si", 1.71, -0.01, -1.45], ["Si", -0.04, 1.77, 1.39], ["Si", -0.05, -1.78, 1.38], ["Ge", 3.74, 0.0, -0.04], ["Ge", -0.01, 3.78, -0.01], ["Ge", -3.8, -0.01, -0.05], ["Ge", -0.04, -3.8, 0.0], ["Si", 1.9, 1.95, 2.74], ["Si", 1.9, -1.95, 2.74], ["Si", -1.97, 1.94, 2.75], ["Si", -1.97, -1.95, 2.75], ["Si", -1.96, 1.93, -2.77], ["Si", 1.91, 1.93, -2.81], ["Si", 1.91, -1.95, -2.81], ["Si", -1.95, -1.96, -2.77]]}}}, "notes": {"on all the methods": ["Charges from 0 to −4 were calculated, in a supercell of 48 atoms whose images lie 10.3 Å apart. There, at one mean-value k-point, away from Γ, VASP relaxed 38 defect structures with PBEsol, and then, with r²SCAN, the best at each charge that the defect held. A relaxation stops, often at its first step in the second functional, once it is predicted to gain under 4 meV more in the first or 8 meV in the second (16 after its first step), and that gain is counted. One that runs out of steps may have up to 50 meV left. The size correction (after Kumagai and Oba) uses a static permittivity of 12.4. Of the structures in PBEsol, 12 began from random distortions, at charges of 0, −1 and −2. Where PBEsol left other forms near the best there, the lowest few were relaxed in r²SCAN too. That stage found no clearly lower state that is counted. At the end the best structure was also tried with the net moment that a hybrid had found in a first pass: 4 μB at 0, 3 μB at −1 and 4 μB at −2. Each was relaxed in r²SCAN in the first supercell and, if it was sound there, in the larger one, which decides. At 0, −1 and −2 it gave no clearly lower state that is counted in r²SCAN.", "Only the nearest neighbours are listed, so longer bonds may be left out.", "Every value leaves out spin–orbit coupling, which in r²SCAN narrows the host's gap by 0.04 eV (7%).", "The host was relaxed with its symmetry kept. On a coarser k-mesh that both codes took, VASP's gap with the supercell's PAW files differs from our DFT code's in HSE06 by +0.010 eV (+1.1%), and in DD-RSH-CAM by +0.031 eV (+3.5%).", "DD-RSH-CAM's share of exact exchange comes from the electronic permittivity in r²SCAN, and wasn't made self-consistent. Fitted to the screening in the random-phase approximation on r²SCAN's bands, its inverse range is 1.23 Å⁻¹.", "The search can still miss a lower structure. In 91 settled defects of a random sample, twelve further random starting structures at each charge that they held lowered the least energy at some Fermi level by over 0.1 eV in 11, in r²SCAN's first supercell. The median of those falls was 0.4 eV (17% of the gap), and the largest 1.9 eV. Counting unstable charges too, 27 of 424 states fell by over 0.1 eV. This record's values include no such further random structures.", "To scale any error here, 0.1 eV is 11% of this crystal's gap in HSE06. The tests and other runs of ours that the methods' notes cite mostly used earlier builds of the programs."], "on r²SCAN": ["At a charge of 0, −1 and −2, HSE06's search found another spin lower, by up to 0.81 eV. That may not have been run or counted in r²SCAN, so its energy there may be too high, and a level wrong or missing.", "Aligned by the mean electrostatic potential, HSE06's valence-band top lies 0.23 eV below r²SCAN's, and its conduction-band bottom 0.12 eV above r²SCAN's, whose gap is 0.57 eV with the supercell's settings. Unless it is said below, a deep level stays put while those edges move, so its depth changes by that edge's shift.", "With r²SCAN, VASP also relaxed the states that are stable or nearly so in a larger supercell, of 96 atoms whose images lie 13.5 Å apart, and corrected them likewise. That changed their energies by +0.18 eV at 0, +0.21 eV at −1 and +0.20 eV at −2. In that cell they and the perfect crystal were last relaxed with four k-points in place of one, which by itself changed their energies by up to 0.12 eV. The results include those changes, while the structures and the relaxation that follows a capture are the first cell's. Any other charge takes the change of the nearest one that was repeated. Counting from the valence-band top, the first cell alone gave (0/−1) at 0.66 eV. A still larger cell might move the formation energy by up to as much again, either way.", "At a charge of −1, with one unpaired electron and 83% of the atoms' spin on one Fe, it has 4 Si at 2.25 Å, where Ge had 4 Si at 2.39 Å. At a charge of 0, it has 4 Si at 2.25 Å, where Ge had 4 Si at 2.39 Å.", "These energies put the crystal 8 meV per atom above its competing phases of other formulas, which is within the functional's error, so it is taken as level with them, which narrows the chemical potentials' range or fixes them.", "At a charge of −1 the defect can capture a hole from the valence-band top, which frees 0.70 eV. The atoms then move, by 2.2 amu^½ Å in mass-weighted distance, and give 0.14 eV to phonons, so the emission peaks at 0.55 eV. By the forces that set off that motion, the phonons' mean energy is 28 meV, and so the Huang–Rhys factor is 5.1. That makes the band 0.15 eV wide at half its height in the cold, and 0.21 eV at 300 K. The two states' parabolas cross 0.53 eV up, which is the classical barrier to capture without light. Any error in HSE06's gap passes into these energies. Stiff modes rule the phonons' mean energy, so the Huang–Rhys factor is a lower bound. This isn't the light of a transition within Fe's own d or f shells, which wasn't calculated. In our tests of an earlier version of this method in GaN, emission peaks were 0.15 to 0.9 eV too low, or 4 to 26% of its gap.", "Where Fe has a partly filled d or f shell, its levels are less sure, since r²SCAN misplaces such a shell. The spin isn't settled, since in the first supercell, with two unpaired electrons the charge of 0 lies only about 0.05 eV higher than with none; and with three unpaired electrons the charge of −1 lies only about 0.08 eV higher than with one. No run was made at a positive charge, since the search stops where PBEsol shows no level of the defect's own for more holes, so such a state isn't ruled out.", "With the Fermi level at the valence-band top, the formation energy is 6.95 eV at a charge of −3 and 9.52 eV at −4. By these runs those charges are never stable, and in a larger cell the defect may not keep them.", "The chemical potentials rest on energies at 0 K in r²SCAN, by our DFT code, of the elements, the host and any competing phases, each relaxed within its symmetry and searched for lower magnetic states in small cells. Those phases were picked from lists of known and predicted crystals by earlier calculations and learned potentials' estimates, so one may have been missed. Unmeasured cells that seem to be only the host with a little of the guest weren't counted."], "on HSE06": ["Our DFT code then relaxed the perfect cell and ten of the defect's structures in HSE06, on the same lattice. The perfect cell's atoms hardly moved. The valence-band top and the gap of 0.91 eV are HSE06's by our DFT code for the crystal's own cell, whose atoms were relaxed likewise, but on a k-mesh and with its symmetry kept. That narrowed the gap by 0.01 eV.", "At each structure's end our DFT code searched for a lower electronic state, with the net spin free. The atoms were held in that search, so it can miss a state that is lower only once they have moved. At a charge of 0 the state that counts is that search's, with four unpaired electrons, and lies 0.81 eV below the state with no net spin from which the search began, which is part of its gain on relaxing. At a charge of −1 the state that counts is that search's, with three unpaired electrons, and lies 0.35 eV below the state with one unpaired electron from which the search began, which is part of its gain on relaxing. At a charge of −2 the state that counts is that search's, with four unpaired electrons, and lies 0.26 eV below the state with two unpaired electrons from which the search began, which is part of its gain on relaxing. At a charge of −4 it found a state 0.42 eV lower, with a net moment of 2.0 μB, which isn't counted, since a carrier is in a band or a wide orbital there, which gains too much by exchange with itself in so small a cell.", "With r²SCAN, VASP also relaxed the states that are stable or nearly so in a larger supercell, of 96 atoms whose images lie 13.5 Å apart, and corrected them likewise. That changed their energies by +0.18 eV at 0, +0.21 eV at −1 and +0.20 eV at −2. In that cell they and the perfect crystal were last relaxed with four k-points in place of one, which by itself changed their energies by up to 0.12 eV. HSE06 wasn't run in that cell, and its energies at those charges are given the same changes. Any other charge takes the change of the nearest one that was repeated. But the hybrid's state takes +0.28 eV at 0, +0.23 eV at −1 and −0.01 eV at −2 instead, which is r²SCAN's change for another of its structures or spins.", "As the Fermi level rises through the gap, the defect's charge goes from 0 to −1, then −2. (0/−1) lies 0.53 eV above the valence-band top and 0.39 eV below the conduction-band bottom. (−1/−2) lies 0.88 eV above the valence-band top and 0.04 eV below the conduction-band bottom. No positive state was found to be stable in the gap.", "Counting from the valence-band top, the study from r²SCAN's energies, in HSE06's gap of 0.92 eV on r²SCAN's structure, has (0/−1) at 0.70 eV.", "At a charge of −2, with four unpaired electrons and 83% of the atoms' spin on one Fe, it has 4 Si at 2.37 Å, where Ge had 4 Si at 2.39 Å. At a charge of −1, with three unpaired electrons and 87% of the atoms' spin on one Fe, it has 4 Si at 2.38 Å, where Ge had 4 Si at 2.39 Å. At a charge of 0, with four unpaired electrons and 86% of the atoms' spin on one Fe, it has 4 Si at 2.39 to 2.42 Å, where Ge had 4 Si at 2.39 Å.", "The defect's own relaxation in HSE06 gained 0.82 eV at 0, 0.45 eV at −1, 0.34 eV at −2, 0.08 eV at −3 and 0.01 eV at −4.", "At a charge of −1 the defect can capture a hole from the valence-band top, which frees 0.53 eV. The atoms then move, by 0.7 amu^½ Å in mass-weighted distance, and give 0.04 eV to phonons, so the emission peaks at 0.49 eV. They relax too little within the cell for the phonons' energy to be told from noise, but by a classical estimate the band is 0.10 eV wide at half its height at 300 K. As it came, that energy is 38 meV, for a Huang–Rhys factor of 1.0, which is only for information. The two states' parabolas cross 1.6 eV up, which is the classical barrier to capture without light. Any error in HSE06's gap passes into these energies. This isn't the light of a transition within Fe's own d or f shells, which wasn't calculated. With so little relaxation the barrier can't be told from noise either. This hybrid's light, as it's calculated here, wasn't checked against measurement. This capture's relaxation rests on one k-point in the first supercell, and has no usable check on more. ", "Where Fe has a partly filled d or f shell, its levels are less sure, since its starting structures and spins come from semilocal functionals, and a hybrid too can misplace such a shell. No run was made at a positive charge, since the search stops where PBEsol shows no level of the defect's own for more holes, so such a state isn't ruled out. That near the conduction-band bottom, and at so high a charge, (−1/−2) may not lie in the gap at all, given the error of the correction for the cell's size."], "on DD-RSH-CAM": ["Our DFT code then relaxed the perfect cell and ten of the defect's structures in DD-RSH-CAM, on the same lattice. The perfect cell's atoms hardly moved. The valence-band top and the gap of 0.86 eV are DD-RSH-CAM's by our DFT code for the crystal's own cell, whose atoms were relaxed likewise, but on a k-mesh and with its symmetry kept. That narrowed the gap by 0.03 eV. DD-RSH-CAM's share of exact exchange falls from 100% at short range to 8% at long range, which is the inverse of the crystal's electronic permittivity, and is half way between at 0.4 Å.", "At each structure's end our DFT code searched for a lower electronic state, with the net spin free. The atoms were held in that search, so it can miss a state that is lower only once they have moved. At a charge of 0 the state that counts is that search's, with four unpaired electrons, and lies 3.00 eV below the state with no net spin from which the search began, which is part of its gain on relaxing. At a charge of −1 the state that counts is that search's, with three unpaired electrons, and lies 0.91 eV below the state with one unpaired electron from which the search began, which is part of its gain on relaxing. At a charge of −2 the state that counts is that search's, with four unpaired electrons, and lies 0.58 eV below the state with two unpaired electrons from which the search began, which is part of its gain on relaxing.", "With r²SCAN, VASP also relaxed the states that are stable or nearly so in a larger supercell, of 96 atoms whose images lie 13.5 Å apart, and corrected them likewise. That changed their energies by +0.18 eV at 0, +0.21 eV at −1 and +0.20 eV at −2. In that cell they and the perfect crystal were last relaxed with four k-points in place of one, which by itself changed their energies by up to 0.12 eV. DD-RSH-CAM wasn't run in that cell, and its energies at those charges are given the same changes. Any other charge takes the change of the nearest one that was repeated. But the hybrid's state takes +0.28 eV at 0, +0.23 eV at −1 and −0.01 eV at −2 instead, which is r²SCAN's change for another of its structures or spins.", "As the Fermi level rises through the gap, the defect's charge goes from 0 to −1, then −2. (0/−1) lies 0.53 eV above the valence-band top and 0.33 eV below the conduction-band bottom. (−1/−2) lies 0.80 eV above the valence-band top and 0.07 eV below the conduction-band bottom. No positive state was found to be stable in the gap.", "Counting from the valence-band top, the study from r²SCAN's energies, in HSE06's gap of 0.9 eV, has (0/−1) at 0.70 eV. That puts (0/−1) 0.23 eV below HSE06's conduction-band bottom.", "At a charge of −2, with four unpaired electrons and 93% of the atoms' spin on one Fe, it has 4 Si at 2.42 Å, where Ge had 4 Si at 2.39 Å. At a charge of −1, with three unpaired electrons and 86% of the atoms' spin on one Fe, it has 4 Si at 2.43 to 2.46 Å, where Ge had 4 Si at 2.39 Å. At a charge of 0, with four unpaired electrons and 94% of the atoms' spin on one Fe, it has 4 Si at 2.43 to 2.47 Å, where Ge had 4 Si at 2.39 Å.", "In DD-RSH-CAM some of the charge is in a band at a charge of −3 and −4, so those are left out.", "The defect's own relaxation in DD-RSH-CAM gained 3.23 eV at 0, 1.57 eV at −1 and 1.25 eV at −2.", "At a charge of −1 the defect can capture a hole from the valence-band top, which frees 0.53 eV. The atoms then move, by 0.7 amu^½ Å in mass-weighted distance, and give 0.03 eV to phonons, so the emission peaks at 0.50 eV. They relax too little within the cell for the phonons' energy to be told from noise, but by a classical estimate the band is 0.09 eV wide at half its height at 300 K. As it came, that energy is 40 meV, for a Huang–Rhys factor of 0.7, which is only for information. The two states' parabolas cross 2.1 eV up, which is the classical barrier to capture without light. Any error in DD-RSH-CAM's gap passes into these energies. This isn't the light of a transition within Fe's own d or f shells, which wasn't calculated. With so little relaxation the barrier can't be told from noise either. This hybrid's light, as it's calculated here, wasn't checked against measurement. This capture's relaxation rests on one k-point in the first supercell, and has no usable check on more. ", "Where Fe has a partly filled d or f shell, its levels are less sure, since its starting structures and spins come from semilocal functionals, and a hybrid too can misplace such a shell. No run was made at a positive charge, since the search stops where PBEsol shows no level of the defect's own for more holes, so such a state isn't ruled out. That near the conduction-band bottom, and at so high a charge, (−1/−2) may not lie in the gap at all, given the error of the correction for the cell's size."]}, "run_times": ["HSE06 single point, with a search for lower states, in our DFT code, 2 runs (48 atoms): 99 to 134 s each on 8 vCPUs (AMD EPYC).", "HSE06 relaxation, with a search for lower states, in our DFT code, 11 runs (48 atoms): 67 to 2,242 s each on 8 vCPUs (AMD EPYC, Intel Xeon).", "HSE06 band edges of the host in our DFT code, 2 runs (4 atoms): 6 s each on 16 vCPUs (AMD EPYC).", "HSE06 relaxation of the host's own cell in our DFT code (4 atoms): 11 s on 8 vCPUs (Intel Xeon).", "DD-RSH-CAM single point, with a search for lower states, in our DFT code, 2 runs (48 atoms): 122 to 638 s each on 8 vCPUs (AMD EPYC, Intel Xeon).", "DD-RSH-CAM relaxation, with a search for lower states, in our DFT code, 11 runs (48 atoms): 116 to 6,111 s each on 8 vCPUs (AMD EPYC, Intel Xeon).", "DD-RSH-CAM band edges of the host in our DFT code, 2 runs (4 atoms): 6 to 7 s each on 16 vCPUs (AMD EPYC).", "DD-RSH-CAM relaxation of the host's own cell in our DFT code (4 atoms): 11 s on 8 vCPUs (AMD EPYC).", "HSE06 single point of a reference in our DFT code, 2 runs (1 to 2 atoms): 22 to 43 s each on 8 vCPUs (AMD EPYC).", "r²SCAN single point, with a search for lower states, in our DFT code, 3 runs (48 atoms): 46 to 159 s each on 8 vCPUs (Intel Xeon).", "r²SCAN single point of a reference in our DFT code, 2 runs (1 to 2 atoms): 3 to 4 s each on 8 vCPUs (AMD EPYC).", "G₀W₀ of the host in our DFT code (4 atoms): 12 s on 16 vCPUs (Intel Xeon).", "G₀W₀ of a doped supercell in our DFT code (48 atoms): 70 s on 16 vCPUs (Intel Xeon)."]}